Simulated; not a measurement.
{"formula": "Sr3Mg2Sn4", "space_group": "C2/m", "property": "Bader charges", "method": {"name": "r²SCAN, with Bader's analysis of the density", "program": "our DFT code", "known_error": "In our tests on over 100 crystals, our DFT code's and VASP's mean charges of an element differed by 0.01 e in the median, and by about 0.3 e at most, in perchlorates, where our DFT code's match a calculation with all the electrons."}, "notes": ["Sites are numbered by element in the order of the structure's list, and are given only where an element's atoms differ by 0.05 e or more.", "A Bader charge is not an oxidation state: in a salt it's usually smaller, and in an alloy it also counts how the atoms share the space.", "Our own script averages the atoms' charges, and gives any maximum of the density on a bond between two like atoms of a non-metal or metalloid to those atoms.", "Electrons between the atoms, as in an electride, count as an atom's unless the density has a maximum there.", "The values leave out spin–orbit coupling."], "structure": {"cell": {"a": 12.773, "b": 4.773, "c": 9.424, "beta": 105.46}, "sites": [["Sr", "2a", 0, 0, 0], ["Sr", "4i", 0.3881, 0, 0.299], ["Mg", "4i", 0.3021, 0, 0.6274], ["Sn", "4i", 0.0799, 0, 0.404], ["Sn", "4i", 0.2915, 0, 0.9335]], "relaxed_in": "r²SCAN", "starting_structure": "a calculated one from the Alexandria database"}, "values": {"mean_charges_e": {"Sr": 1.35, "Mg": 1.42, "Sn": -1.72}, "charges_of_unlike_sites_e": {"Sn1": -2.11, "Sn2": -1.34}, "mean_basin_volumes_Å3": {"Sr": 21.9, "Mg": 8.7, "Sn": 48.4}}, "ground_state": {"method": "r²SCAN", "program": "our DFT code", "energy_above_hull_meV_per_atom": 18, "magnetic_order": "none"}, "run_times": {"this_property": ["Our DFT code, r²SCAN single point with Bader charges (9 atoms, 384 k-points): 15 s on 16 vCPUs (AMD EPYC)."]}}